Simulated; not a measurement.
{"formula": "Ag3SF", "space_group": "C2/m", "property": "band gap under pressure", "method": {"name": "r²SCAN, from cells of slightly less and more volume with the shape and atoms relaxed, at 0 K", "program": "dft", "known_error": "In our tests of r²SCAN on nine mostly stiff crystals without moments, the gap's dE/d ln V was on average 1.0 eV from the measured one and its dE/dP 7 meV per GPa, though a soft crystal's error per GPa can be many times that."}, "notes": ["The remaining notes are on the crystal's structure and ground state.", "r²SCAN puts Cu's and Ag's filled d levels too high, so such a compound's gap is typically 0.6 to 1.1 eV too narrow, and can close."], "structure": {"cell": {"a": 15.424, "b": 4.608, "c": 5.052, "beta": 106.02}, "sites": [["Ag", "4i", 0.0563, 0, 0.3018], ["Ag", "4i", 0.2459, 0, 0.6946], ["Ag", "4i", 0.4236, 0, 0.1089], ["S", "4i", 0.3875, 0, 0.5741], ["F", "4i", 0.1509, 0, 0.9446]], "relaxed_in": "r²SCAN", "starting_structure": "a calculated one from the Alexandria database"}, "values": {"gap_slope_with_pressure_meV_per_GPa": null, "gap_slope_with_log_volume_eV": null, "least_direct_gap_slope_with_log_volume_eV": null, "hydrostatic_bulk_modulus_GPa": 37.7}, "ground_state": {"method": "r²SCAN", "program": "dft", "energy_above_hull_meV_per_atom": 10, "band_gap_eV": 0.08, "magnetic_order": "none"}, "notes_on_the_results": {"notes": ["With 1% less and more volume (steps of 0.01 in ln V), and the shape and atoms relaxed, the pressure changes by +0.40 and −0.36 GPa, which is a bulk modulus of 37.7 GPa. Each 1% of volume changes a by 0.05%, b by 0.49% and c by 0.26%, and the angles too.", "The r²SCAN gap falls under 0.05 eV, which counts as none, when squeezed, so no slope is given. From the squeezed cell to the stretched one, the conduction bands begin 0.033, 0.074 and 0.117 eV above the top of the valence bands."]}, "run_times": {"this_property": ["r²SCAN relaxation in a fixed cell, 9 runs (10 atoms, 243 k-points): from 8 s (1 step) to 21 s (6 steps) on 16 vCPUs (AMD EPYC), summing to 2.0 min.", "r²SCAN single point with band energies, 3 runs (10 atoms): from 14 s to 15 s (both of those: 144 k-points, bands at 218 k-points) on 16 vCPUs (AMD EPYC), summing to 44 s.", "Together these used 44 vCPU-minutes."]}}